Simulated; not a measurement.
{"compound": "OsF6", "formula": "F6Os", "g_per_mol": 304.2, "ligands_with_charges_guessed_from_their_bond_lengths": {"F": "[F-], bound by 1 F"}, "crystal": "The start is a measured structure (Drews et al., 2006, doi:10.1021/ic052029f; COD 4343837). As it's used here, it's in Pnma and is made of molecules, with 4 F6Os in a primitive cell.", "method": "Plane-wave PAW DFT in VASP 6.6.1, at 520 eV, without spin–orbit coupling. rev-vdW-DF2 relaxed the crystal, with its cell and in its starting symmetry unless a mode at Γ proved clearly unstable, and the free molecule. r²SCAN-D4, r²SCAN+rVV10 and, in all but the dearest crystals, PBE0-D4 are single points on those structures. The compound is taken to stay this crystal and to evaporate whole: melting, other crystal forms, the loss of a ligand and decomposition weren't calculated, so a value doesn't show that it can be sublimed. Each molecule is in a cube that keeps it over 9 Å from its images, with a dipole correction. The crystal's k-mesh is 3×2×2 for its energies, in a primitive cell of 5.0×8.6×9.4 Å. PBE0's exact exchange is cut off at 7 Å in both phases. No larger or smaller molecule was tried in the vapour. Every method shares rev-vdW-DF2's harmonic vibrations. The crystal has no thermal expansion or disorder, which overstates the entropy of sublimation and the pressure. The gas is ideal, with one conformer and any mirror image. Above its melting point the real pressure is the liquid's, which is lower. The vibrations come from finite differences, of 0.015 Å in the gas and 0.015 Å in the crystal, in a cell of 112 atoms at one k-point, with Phonopy and no dipole–dipole correction. Imaginary modes count as real, and none as under 8 cm⁻¹.", "known_errors": ["In a check against measurements, rev-vdW-DF2 met our marks for enthalpies and temperatures, but missed our mark for changes between like compounds. They're mostly halides, carbonyls, cyclopentadienyls and β-diketonates, with no amide or alkoxide. Some vibrations, single points and gases' shapes were redone after its first scores.", "On 69 measured crystals the enthalpy's mean error was 13% in rev-vdW-DF2, 13% in r²SCAN-D4, 19% in r²SCAN+rVV10 and 11% in PBE0-D4, with biases of +8%, +3%, +17% and +3%. Part of that is the measurements', as two of one compound differ by 13% on average, in the 39 that have several. In rev-vdW-DF2 the change between 92 like pairs was off by 14 kJ/mol (81% of its mean size), with the right sign in 40 of the 53 changes of 10 kJ/mol or more.", "On 29, the kelvins at which a measured pressure is reached were off by 8%, 12%, 8% and 12%, in that order of methods, and the pressures by a mean 1.0, 1.6, 1.0 and 1.7 powers of ten. For the 16 metal-organics, hypothetical packings included, log10 of the calculated pressure over the measured one averaged +1.2, +1.9, +0.1 and +2.4, and 9 M(acac)3's entropies of sublimation were 12 to 20% too high, which r²SCAN+rVV10's high enthalpies offset.", "Hypothetical packings were off by 24% in 25 enthalpies and 15% in 6 temperatures, in rev-vdW-DF2. The worst temperature, ZrBr4's, was off by -44%.", "A second DFT program, our DFT code, repeated 44 early crystals' static energies on the same structures. It differed by a mean 1.5% in r²SCAN+rVV10, but was always lower in rev-vdW-DF2: by 4 to 7% for compounds with carbon, and by up to 18% for halides.", "In small crystals, 680 eV (six tested) or finer grids (five) moved the static energies by 0.6% at most. Another 3 Å on the least vacuum and the mesh's least repeat (eleven) moved them by up to 0.3%, or 2% in SbI3. A larger cell for the vibrations moved six crystals' entropies by up to 1.6%, and their lowest optical modes by up to 7%, but in 39 whose first cell had forces of over 0.04 eV/Å it moved the entropy by up to 6%, and in 17 of those a low mode by 10 to 58%. ", "For a random 30 early molecules of over 35 atoms, a longer search of the gas's shapes, from another seed, gained at most 0.6 kJ/mol (0.3% of the static energy). "], "spin": {"net_unpaired_electrons": "2", "about": "The lowest that was found in r²SCAN, for the molecule in its starting shape. It's held in both phases, with the crystal's molecules parallel.", "others_in_kJ_per_mol_above_it": {"0": 83}}, "sublimation": [{"change": "OsF6, crystal → OsF6, gas", "static_energy_kJ_per_mol": {"rev-vdW-DF2": 47.2, "r²SCAN-D4": 45.1, "r²SCAN+rVV10": 56.7, "PBE0-D4": 38.3, "range": "18.4 kJ/mol, 39% of their mean size"}, "enthalpy_at_298_K_kJ_per_mol": {"rev-vdW-DF2": 41.4, "r²SCAN-D4": 39.3, "r²SCAN+rVV10": 50.9, "PBE0-D4": 32.5, "range": "18.4 kJ/mol, 45% of their mean size"}, "entropy_at_298_K_and_1_bar_J_per_mol_K": 163, "zero_point_change_kJ_per_mol": -4.1}], "vapour_pressure_over_the_crystal": {"°C": [-125, -75, -25, 25], "K_at_which_it_is_133_Pa_(1_Torr)": {"r²SCAN-D4": 182, "r²SCAN+rVV10": 233, "PBE0-D4": 151}}, "parts_of_the_first_static_energy_kJ_per_mol": {"their_relaxing_in_the_gas_in_rev-vdW-DF2": 0.0, "the_D4_term_of_r²SCAN-D4": 22.0, "the_D4_term_of_PBE0-D4": 45.3}, "in_rev-vdW-DF2": {"mean_bonds_Å": {"measured": {"Os–F": 1.829}, "relaxed_crystal": {"Os–F": 1.868}, "gas": {"Os–F": 1.868}}, "crystal": {"density_g_per_cm3": 5.052, "short_contacts_between_molecules_Å": {"F···F": 2.88, "Os···F": 3.61}, "lowest_optical_modes_at_Γ_cm-1": "26 31 33 35 38 38 46 51 52 54 56 65", "space_group": "Pnma", "hall_symbol": "-P 2ac 2n", "cell_Å_and_degrees": [9.369, 8.58, 4.976, 90.0, 90.0, 90.0], "fractional_sites": "Os 0.1254 0.7500 0.0885; F 0.0093 0.9035 0.2406; F 0.2399 0.7500 0.3963; F 0.0108 0.7500 0.7812; F 0.2412 0.9034 0.9364"}, "gas": {"OsF6": {"search": "The learned potential OrbMol-v2 relaxed 8 shaken starts, with any groups turned, and no other isomer tried. DFT relaxed the shape that it has in the crystal's start, and the potential's lowest. They ended within 0.3 kJ/mol.", "ligand_atoms_at_bonding_distance": "Os has 6 F", "dipole_D": 0.0, "symmetry_within_0.3_Å": {"symmetry_number": 24}, "structure_Å": "Os 0.000 0.000 0.000; F 1.171 1.394 0.416; F -1.234 0.669 1.232; F 0.771 -1.047 1.341; F -0.771 1.047 -1.341; F 1.234 -0.669 -1.232; F -1.171 -1.394 -0.416"}}}, "doubts": ["Some of these results are doubtful; see the notes after them."], "notes_on_the_results": {"doubts": ["One k-point may be too few for the crystal's vibrations (its gap is 0.1 eV, and their cell has forces of up to 0.02 eV/Å), so the entropy and its lowest modes are less sure.", "The crystal has partly filled levels in rev-vdW-DF2, so its electronic state is unsure.", "Free OsF6 has partly filled levels in rev-vdW-DF2, so its electronic state is unsure."]}, "run_times": ["r²SCAN single point on a molecule, to choose its spin, in VASP, 2 runs (7 atoms): 75 to 168 s each on 16 vCPUs (AMD EPYC).", "rev-vdW-DF2 relaxation of a crystal and its cell in VASP (28 atoms): 337 s on 16 vCPUs (Intel Xeon).", "rev-vdW-DF2 force constants of a crystal by finite differences in VASP, 3 runs (112 atoms): 10,720 to 10,839 s each on 16 vCPUs (AMD EPYC, Intel Xeon).", "phonons and free energies from the force constants, in Phonopy, 2 runs (28 atoms): 2 s each on 4 vCPUs (AMD EPYC, Intel Xeon).", "single points on a crystal, up to r²SCAN+rVV10, in VASP (28 atoms): 398 s on 16 vCPUs (AMD EPYC).", "single points on a crystal, up to PBE0, in VASP (28 atoms): 3,253 s on 16 vCPUs (AMD EPYC).", "rev-vdW-DF2 single point on a molecule in its crystal's shape, in VASP (7 atoms): 207 s on 16 vCPUs (AMD EPYC).", "a search of a molecule's shapes, with the learned potential OrbMol-v2 (7 atoms): 13 s on 8 vCPUs (AMD EPYC).", "rev-vdW-DF2 relaxation of a molecule in VASP, 2 runs (7 atoms): 641 to 652 s each on 16 vCPUs (Intel Xeon).", "rev-vdW-DF2 force constants of a molecule by finite differences in VASP (7 atoms): 911 s on 16 vCPUs (AMD EPYC).", "single points on a molecule, up to r²SCAN+rVV10, in VASP (7 atoms): 718 s on 16 vCPUs (AMD EPYC).", "single points on a molecule, up to PBE0, in VASP (7 atoms): 1,933 s on 16 vCPUs (AMD EPYC)."]}